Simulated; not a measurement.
{"formula": "AgIn2S3Cl", "space_group": "R-3m", "property": "relaxed structure and formation energy", "method": {"name": "r²SCAN", "program": "dft", "known_error": "On compounds other than oxides and halides in our tests, it missed measured formation enthalpies by 0.06 eV per atom and volumes by 1.6% on average. Its competing phases and elements may have used any of our builds. Put on one zero, their energies agreed within 0.13 meV per atom in nine of ten, but about one magnetic run in fifty ended in another state."}, "notes": ["A learned potential took the relaxation's first steps, and DFT finished it. No distortion of lower symmetry was looked for, except any that an order of spins or orbitals brings, so the crystal may be unstable against one.", "The hull is built from a list of measured and predicted phases of these elements, in the same method. Most of those were relaxed by a learned potential and then loosely by DFT, which in a few left the potential's cell as it was.", "In our tests the cohesive energies of 22 transition metals missed by 0.4 eV per atom on average, and a compound carries its elements' errors in proportion.", "A label such as In1 counts that element's sites, in the structure's order.", "Our list of phases has no other structure of this formula, so none was compared.", "The relaxed crystal is itself among the listed phases, one from the Materials Project.", "r²SCAN puts Cu's and Ag's filled d levels too high, so such a compound's gap is typically 0.6 to 1.1 eV too narrow, and can close."], "values": {"formation_energy_eV_per_atom": -0.789, "energy_above_hull_meV_per_atom": 0, "cohesive_energy_eV_per_atom": 3.34, "band_gap_eV": 1.4, "gap_is_direct": true, "least_direct_gap_eV": 1.4, "density_g_per_cm3": 4.77, "volume_Å3_per_atom": 23.32, "magnetic_order": "none", "dimensions_of_bonding": 3, "is_polar": false, "nearest_neighbours_Å": {"Ag–S": 2.48, "In–S": 2.58, "In–Cl": 2.78}, "neighbours": {"Ag": "3 S at 2.48 Å, 1 Cl at 2.98 Å and 1 Ag at 3.14 Å [AgS₃Cl, with angles of 94 and 120°]", "In1": "6 S at 2.64 Å [InS₆ octahedron, angles 84 to 96°]", "In2": "4 S at 2.58 Å and 2 Cl at 2.78 Å [InS₄Cl₂ octahedron, angles 86 to 94°]", "S": "1 Ag at 2.48 Å and 3 In (2 at 2.58 and 1 at 2.64 Å)", "Cl": "3 In at 2.78 Å and 1 Ag at 2.98 Å"}, "shortest_distances_of_other_pairs_Å": {"In–In": 3.82}, "lowest_mixture_of_other_formulas": [{"formula": "AgInS2", "space_group": "I-42d", "share_of_atoms": 0.476, "formation_energy_eV_per_atom": -0.576, "structure_is_from": "the Materials Project"}, {"formula": "AgIn5S8", "space_group": "F-43m", "share_of_atoms": 0.333, "formation_energy_eV_per_atom": -0.725, "structure_is_from": "the Materials Project"}, {"formula": "InCl3", "space_group": "C2/m", "share_of_atoms": 0.191, "formation_energy_eV_per_atom": -1.399, "structure_is_by_analogy": true}], "energy_above_that_mixture_meV_per_atom": -6}, "structure": {"cell": {"a": 7.816, "c": 18.511}, "sites": [["Ag", "6c", 0, 0, 0.4152], ["In", "3a", 0, 0, 0], ["In", "9d", 0.5, 0, 0.5], ["S", "18h", 0.1506, 0.8494, 0.0903], ["Cl", "6c", 0, 0, 0.2542]], "relaxed_in": "r²SCAN", "before_relaxation": {"source": "a calculated one from the Materials Project", "space_group": "R-3m", "cell": {"a": 7.877, "c": 18.836}, "sites": [["Ag", "6c", 0, 0, 0.4143], ["In", "3a", 0, 0, 0], ["In", "9d", 0.5, 0, 0.5], ["S", "18h", 0.1507, 0.8493, 0.0907], ["Cl", "6c", 0, 0, 0.2535]]}}, "notes_on_the_results": {"notes": ["Through its 3 S and 1 Cl, Ag shares corners with 12 In. Through its 6 S, In1 shares edges with 6 In, and corners with 6 Ag. Through its 4 S and 2 Cl, In2 shares edges with 6 In, and corners with 6 Ag.", "The formation energy is relative to fcc Ag, tetragonal In, orthorhombic S₈ and Cl₂ molecules.", "No moments survive from a start with parallel spins.", "The band gap is direct, at Γ."]}, "run_times": {"relaxation_and_ground_state": ["The learned potential PET-MAD, first guess at the structure, which DFT may not use (14 atoms): 11 s on 4 vCPUs (AMD EPYC).", "r²SCAN single point, 2 runs (14 atoms): 15 s (5×5×5 k-mesh) and 23 s (3×3×3 k-mesh, spin-polarised) on 4 vCPUs (Intel Xeon).", "r²SCAN relaxation (14 atoms, 3×3×3 k-mesh, 6 steps): 14 s on 4 vCPUs (Intel Xeon).", "r²SCAN single point with band energies, 2 runs (14 atoms, 3×3×3 k-mesh): 6 s (bands at 3 k-points) and 15 s (bands at 39 k-points) on 4 vCPUs (Intel Xeon).", "Together these used 5.6 vCPU-minutes."]}}